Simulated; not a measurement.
{"formula": "Y3ScFe8", "space_group": "R3m", "property": "plasma frequency and Fermi velocity", "method": {"name": "r²SCAN", "program": "The DFT code and BoltzTraP2 26.3.1", "known_error": "In our tests on 28 metals, its plasma frequencies missed the measured ones by 13% in the median and were mostly too high, most of all in the magnets Fe and FeSn, at 1.7 and 2.6 times the measured."}, "notes": ["BoltzTraP2 interpolated the bands from 132 irreducible k-points. The sums over the Fermi surface are at 300 K, without spin–orbit coupling. The plasma frequency is Drude's, unscreened. All electrons are taken to have one mean free path λ, which isn't calculated. Correlations that make electrons heavier are left out.", "These are the figures of the magnetic order that is given, and can change much with that order.", "The remaining notes are on the crystal's structure and ground state.", "r²SCAN puts the magnetic metals Cr, Fe and Co too low in energy beside many of their compounds, so one that has been made can seem unstable, most of all where that element is among its competing phases.", "r²SCAN can give a metal moments that are too large, or that the real one lacks, and can choose the wrong order."], "values": {"plasma_frequency_eV": 3.03, "rms_fermi_velocity_1e5_m_per_s": 2.22, "resistivity_times_mean_free_path_1e-16_ohm_m2": 16.8, "lowest_plasma_frequency_eV": 2.98, "highest_plasma_frequency_eV": 3.05, "resistivity_times_mean_free_path_along_best_axis_1e-16_ohm_m2": 16.1, "resistivity_times_mean_free_path_along_worst_axis_1e-16_ohm_m2": 17.1, "spin_polarisation_of_current_percent": 56}, "structure": {"cell": {"a": 5.145, "c": 25.289}, "sites": [["Y", "3a", 0, 0, 0], ["Y", "3a", 0, 0, 0.1259], ["Y", "3a", 0, 0, 0.5023], ["Sc", "3a", 0, 0, 0.6261], ["Fe", "3a", 0, 0, 0.3133], ["Fe", "3a", 0, 0, 0.8139], ["Fe", "9b", 0.1659, 0.8341, 0.8985], ["Fe", "9b", 0.1681, 0.8319, 0.3952]], "relaxed_in": "r²SCAN", "starting_structure": "a calculated one from the Alexandria database"}, "ground_state": {"method": "r²SCAN", "program": "dft", "energy_above_hull_meV_per_atom": 51, "magnetic_order": "ferrimagnetic"}, "notes_on_the_results": {"notes": ["The plasma frequency is 3.05 eV in the ab plane and 2.98 along c, with a root mean square of 3.03.", "The resistivity times λ is 17.1 × 10⁻¹⁶ Ω m² in the ab plane and 16.1 along c, with a harmonic mean of 16.8.", "The mean plasma frequency is 2.67 eV for the majority spin and 1.42 eV for the minority spin, which add in squares. In these sums the two spins have 0.16 and 0.99 states per eV and atom, with root-mean-square velocities of 5.23 and 1.12 × 10⁵ m/s. With one relaxation time, the current's spin polarisation is 56%, in favour of the majority spin."]}, "run_times": {"this_property": ["r²SCAN single point with band energies, 3 runs (12 atoms, 512 k-points, spin-polarised): from 28 s (bands at 58 k-points) to 81 s (bands at 320 k-points) on 16 vCPUs (AMD EPYC), summing to 2.4 min.", "BoltzTraP2, band interpolation and Boltzmann transport, 2 runs (12 atoms, 18 bands): 10 s (132 irreducible k-points) and 11 s (58 irreducible k-points) on 4 vCPUs (AMD EPYC).", "Together these used 40 vCPU-minutes."]}}